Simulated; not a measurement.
{"formula": "WO(P2O7)", "space_group": "C2/m", "property": "point defect", "of": {"defect": "interstitial Li"}, "method": {"name": "r²SCAN+rVV10 supercell at one k-point, searched from several starting structures in PBEsol, corrected for its size, and set against HSE06's band edges", "program": "VASP 6.6.1, with our DFT code for the band edges and the permittivity, and pydefect 0.10.1 for the correction"}, "notes": ["Charges from +1 to −1 were calculated, in a supercell of 88 atoms whose images lie 9.5 Å apart. There, at one mean-value k-point, away from Γ, VASP relaxed six defect structures with PBEsol, and then, with r²SCAN+rVV10, the best at each charge that the defect held. A relaxation stops, often at its first step in the second functional, once it is predicted to gain under 4 meV more in the first or 8 meV in the second, and that gain is counted. One that runs out of steps may have up to 50 meV left. The size correction (after Kumagai and Oba) uses a static permittivity of 4.6 to 14.0 by axis.", "Only its likeliest places were calculated, so a lower one may have been missed. Only the nearest neighbours are listed, so longer bonds may be left out. In such a compound of W, HSE06's gap may be too wide as well as too narrow, and the levels' depths err with it. The edges' error also passes into the formation energies of charged states, and of those with a shallow or localised carrier.", "The remaining notes are on the crystal's structure and ground state.", "The gap in r²SCAN+rVV10 is typically 20 to 30% too narrow, by our tests."], "structure": {"cell": {"a": 15.392, "b": 5.148, "c": 6.901, "beta": 102.55}, "sites": [["W", "4i", 0.0996, 0, 0.2943], ["P", "4i", 0.3365, 0, 0.9531], ["P", "4i", 0.3406, 0, 0.3866], ["O", "4i", 0.0126, 0, 0.7554], ["O", "4i", 0.2424, 0, 0.3611], ["O", "4i", 0.24, 0, 0.8814], ["O", "4i", 0.3733, 0, 0.1872], ["O", "8j", 0.112, 0.2648, 0.1089], ["O", "8j", 0.1142, 0.2621, 0.5012]], "relaxed_in": "r²SCAN+rVV10", "starting_structure": "a calculated one from the Materials Project"}, "values": {"host_band_gap_eV": 3.59, "stable_charges": [1, 0], "further_charges_may_be_stable": true, "transition_levels": [{"charges": "+1/0", "above_valence_band_eV": 2.6, "below_conduction_band_eV": 0.99, "kind": "electron localised at the defect"}], "formation_energy_with_fermi_level_at_valence_band_top_eV": {"+1": -2.52, "0": 0.08}, "formation_energy_with_fermi_level_in_mid_gap_eV": -0.73, "growth_for_these_energies": {"favours_the_defect": "most", "chemical_potentials_from_elements_at_0_K_eV": {"Li": -3.48}, "in_equilibrium_with": ["solid LiPO₃ from our own calculations", "solid WPO₅ from the Materials Project"]}, "unpaired_electrons": {"+1": 0, "0": 1}, "capture_of_a_carrier": {"charge_before": 0, "captures": "hole", "zero_phonon_line_eV": 2.6, "relaxation_energy_eV": 0.82, "mean_phonon_energy_meV": 117, "huang_rhys_factor": 7.1, "classical_barrier_to_nonradiative_capture_eV": 0.96, "emission_peak_if_radiative_eV": 1.78, "emission_width_at_300_K_eV": 0.74}}, "ground_state": {"method": "r²SCAN+rVV10", "program": "our DFT code", "energy_above_hull_meV_per_atom": 0, "magnetic_order": "none"}, "notes_on_the_results": {"notes": ["Aligned by the mean electrostatic potential, HSE06's valence-band top lies 0.76 eV below r²SCAN+rVV10's, and its conduction-band bottom 0.41 eV above r²SCAN+rVV10's, whose gap is 2.42 eV with the supercell's settings. These values leave out spin–orbit coupling, which hardly changes the ground state's gap. Unless it is said below, a deep level stays put while those edges move, so its depth changes by that edge's shift.", "At the level (+1/0) the electron is localised on a single W (one with 6 O neighbours). Its energy is taken from the orbital that it fills, in the distorted cell with that orbital empty, since r²SCAN would spread it out, and moves with the conduction-band bottom from r²SCAN to HSE06. It isn't known whether the defect can turn negative, since no starting structure put a second electron into the first one's distortion.", "At a charge of +1, it has 4 O at 1.83 to 2.07 Å. At a charge of 0 the defect has the localised electron. 74% of its orbital is on one W, with 6% on one O nearby. The W's 6 bonds to O, of 1.69 to 2.12 Å, lengthen by between 0.00 and 0.07 Å.", "From its element at 0 K, whatever else that would form, it costs 3.48 eV less.", "At a charge of 0 the defect can capture a hole from the valence-band top, which frees 2.60 eV. The atoms then move, by 1.8 amu^½ Å in mass-weighted distance, and give 0.82 eV to phonons, so the emission peaks at 1.78 eV. Of that relaxation, 0.31 eV is the correction for the cell's size, mostly for the ions' polarisation beyond it. The motion and its forces are only those within the cell. By the forces that set off that motion, the phonons' mean energy is 117 meV, and so the Huang–Rhys factor is 7.1. That makes the band 0.73 eV wide at half its height in the cold, and 0.74 eV at 300 K. The two states' parabolas cross 0.96 eV up, which is the classical barrier to capture without light. Any error in HSE06's gap passes into these energies. Stiff modes rule the phonons' mean energy, so the Huang–Rhys factor is a lower bound. The hole is taken from its band's edge, though by this method it first traps itself in this crystal, by 1.05 eV, which would lower the zero-phonon line by as much. In our tests in GaN, this method's emission peaks were 0.15 to 0.9 eV too low.", "By this method an electron also traps itself in the perfect crystal, by 0.41 eV, so no more than the rest of its depth binds it to the defect.", "O₂ is taken as no richer than at 1000 K and 1 bar, and all else is at 0 K. With the Fermi level less than 2.52 eV above the valence-band top its energy is below zero, so it would form until it had pushed the Fermi level back."], "on_the_method": {"known_error": "This sort of defect wasn't checked systematically, but donors' levels deeper than 0.1 eV were 0.4 eV from measured ones on average, and anion vacancies' 0.6 eV; formation energies were 0.5 eV off for Schottky and Frenkel pairs, nearly all in halides, and a like calculation of neutral oxygen vacancies was 0.8 eV off."}}, "run_times": {"this_property": ["Our DFT code, r²SCAN single point (22 atoms, 48 k-points): 15 s on 4 vCPUs (AMD EPYC).", "Our DFT code, r²SCAN single point (22 atoms, 144 k-points): 9 s on 16 vCPUs (AMD EPYC).", "Our DFT code, r²SCAN single point with band energies, 2 runs (22 atoms, 48 k-points): 7 s (bands at 38 k-points) and 10 s (bands at 78 k-points) on 16 vCPUs (AMD EPYC).", "Our DFT code, HSE06 single point with band energies (22 atoms, 48 k-points, bands at 2 k-points): 2.2 min on 16 vCPUs (AMD EPYC).", "Our DFT code, r²SCAN single point with band energies (22 atoms, 100 k-points, bands at 4 k-points): 8 s on 16 vCPUs (AMD EPYC).", "Our DFT code, r²SCAN DFPT Γ-point phonons, permittivity and Born charges with their ground state (22 atoms, 72 k-points, further k-points of its own for the field's response): 71 s on 16 vCPUs (AMD EPYC).", "pydefect, finite-size charge corrections, 13 runs: 3 to 4 s each on 4 vCPUs (AMD EPYC), summing to 42 s.", "Its runs, timed or not, include those on the perfect crystal, and any on an element, but not those behind its hull of competing phases."]}}